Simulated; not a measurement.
{"step": "NH3* → NH2* + H*", "face": "CsCl-type RuSi(110)", "about": "Part of a network of reactions for the thermal atomic layer deposition of RuSi on itself. The slab was cut from the crystal at rev-vdW-DF2's lattice (a = 2.931 Å), and is 6.3 Å thick, with its lowest 50% of atoms held and Ru and Si outermost. In rev-vdW-DF2 it had the lowest surface energy of 8 endings of 5 low-index faces that aren't polar, each in its smallest cell, at chemical potentials midway between those of the film's equilibria with its two neighbouring solids. In rev-vdW-DF2's tests of this slab with Cl, CO and an adatom, a finer k-mesh than the energies' moved an energy of adsorption by up to 0.03 eV (1.5%), a wider cell (where the site was the same) by 0.02 eV (1.1%), and more held layers by 0.04 eV (2.2%), where the percentages are of those energies' mean size. The film is taken to be this form of the crystal, though it may grow in another, or be amorphous.", "method": "Plane-wave PAW DFT in our DFT code. rev-vdW-DF2 made the structures and vibrations, from starts that learned potentials proposed, and r²SCAN+rVV10, optB88-vdW and RPBE are single points on those structures. optB88-vdW is close kin to rev-vdW-DF2, so their agreement shows little, and RPBE has no dispersion, so it binds large fragments too weakly. A star marks what is adsorbed. Each fragment is alone in its cell on a clean face, where a film that grows is crowded and rough. Energies are electronic, with no zero-point energy unless they say so. The slab is Ru32Si32, with its lowest 32 atoms held, in a cell of 0.97 nm² by 22.5 Å, with a dipole correction. Its k-mesh is 2×2 shifted for structures and 3×3 for energies, which are extrapolated from a Gaussian smearing of 0.2 eV. Each energy had a search for lower electronic states. rev-vdW-DF2's also tested for a magnet, and the other methods have spin only where it found one. Wavenumbers are with the slab held still, so by the reduced mass the stretch of a bond to one of its atoms is too low, by up to about half where that atom is much the lighter. Reactants and products are each at their lowest found, and apart, from runs that aren't among those timed here. Free molecules and solids were relaxed in rev-vdW-DF2 too, in cells and meshes of their own, and each method has one cutoff for them and the slab. Atoms count as bonded within 1.22 times the sum of their covalent radii plus 0.1 Å, and hollows of different stacking aren't told apart.", "search": "The learned potential PET-MAD began 18 scans and 40 guesses with the bonds half made, and refined the lowest, which it also tried at 24 other places. Another learned potential climbed from 32 copies of the lowest tops. DFT tried 4 of the lowest paths, and a lower one may exist. Moves between sites and conformers are taken to be faster than the step. One calculator jumped between all these structures, which is the likely cause of any warning on its trajectory's energy.", "known_errors": ["Against 15 barriers of small molecules on Ru, Rh, Ir and NiAl, derived from measurements (three are those of functionals that match molecular beams, one of them RPBE), the mean absolute error was 0.41 eV (46% of the mean size) in rev-vdW-DF2, 0.50 (55%) in r²SCAN+rVV10, 0.35 (39%) in optB88-vdW and 0.16 (18%) in RPBE. On average rev-vdW-DF2 put the 7 from the gas 0.56 eV (77%) too low, the 5 splittings on the surface 0.29 eV (31%) too low and the 3 recombinations 0.28 eV (22%) too high. In rev-vdW-DF2, 29 differences between them of over 0.2 eV (0.87 on average) were 58% off, and 86% had the right sign. So rev-vdW-DF2 missed our pass mark (0.2 eV and 25%, with differences under 50% off and 85% right in sign). RPBE met it. Trends between faces are barely tested. No measured case had a halogen, a precursor or a large ligand, or was on Mo or a silicide.", "A random 162 steps were searched again on PET-MAD alone, about three times as hard and from another seed. In rev-vdW-DF2 its top was over 0.1 eV lower (about 14% of a typical barrier) in 24, and that much higher in 11. Only 10 of the lower ones were converged saddles that lead to the products, and those were at most 0.5 eV lower.", "As a test of the program alone, VASP made r²SCAN+rVV10 single points on the same structures for 1099 steps of smaller fragments without spin. Its barriers differed from our DFT code's by a mean 0.004 eV (0.6% of their mean size), and by at most 0.03."], "outcome": "The top is a saddle that was converged on DFT's forces, with a negative curvature along its mode. DFT relaxations from its two sides gave the structures before and after it. Those could stop at 0.05 eV/Å, so either may be a shelf and no true minimum.", "top_above_the_reactants_eV": {"rev-vdW-DF2": 1.44, "r²SCAN+rVV10": 1.62, "optB88-vdW": 1.37, "RPBE": 1.46, "range": "0.25 eV, 17% of their mean size (0.25 eV without RPBE)"}, "top_above_the_free_molecule_eV": {"rev-vdW-DF2": 0.45, "r²SCAN+rVV10": 0.52, "optB88-vdW": 0.41, "RPBE": 0.95, "range": "0.54 eV, 93% of their mean size (0.11 eV without RPBE)", "signs": "agree"}, "reaction_energy_eV": {"rev-vdW-DF2": 0.46, "r²SCAN+rVV10": 0.5, "optB88-vdW": 0.42, "RPBE": 0.6, "range": "0.18 eV, 36% of their mean size (0.08 eV without RPBE)", "signs": "agree"}, "rates": {"about": "By transition-state theory, at kT/h over the highest in free energy of the top and the two sides, with no tunnelling, diffusion or count of equivalent paths. Where two fragments meet, a constant is per site, and is to be multiplied by both coverages. The adsorbate's atoms vibrate harmonically on a rigid slab, with imaginary modes and those under 50 cm⁻¹ raised to that, which understates the entropy of what is loosely bound.", "°C": [200, 300, 400], "forward": {"rev-vdW-DF2_zero_point_change_to_the_top_eV": -0.23, "rev-vdW-DF2_prefactor_over_the_top_at_300_°C_per_s": "1.1e+12", "log10_rate_constant_per_s": {"rev-vdW-DF2": [-1.0, 1.3, 3.0], "r²SCAN+rVV10": [-2.8, -0.2, 1.7], "optB88-vdW": [-0.2, 2.0, 3.5], "RPBE": [-1.2, 1.2, 2.8], "range": [2.6, 2.2, 1.8], "range_without_RPBE": [2.6, 2.2, 1.8]}}, "backward": {"rev-vdW-DF2_zero_point_change_to_the_top_eV": -0.08, "rev-vdW-DF2_prefactor_over_the_top_at_300_°C_per_s": "1.1e+13", "log10_rate_constant_per_s": {"rev-vdW-DF2": [3.3, 5.1, 6.3], "r²SCAN+rVV10": [1.9, 3.9, 5.3], "optB88-vdW": [3.7, 5.4, 6.5], "RPBE": [4.6, 6.1, 7.2], "range": [2.7, 2.2, 1.9], "range_without_RPBE": [1.8, 1.5, 1.2]}}, "from_the_gas": {"about": "Of an ideal gas that is trapped at every collision, and then either leaves or takes this step, on 15 sites a nm².", "collisions_per_site_and_s_at_10_Pa": [20000.0, 18000.0, 16000.0], "log10_chance_per_collision": {"rev-vdW-DF2": [-6.7, -6.0, -5.5], "r²SCAN+rVV10": [-7.4, -6.6, -6.0], "optB88-vdW": [-6.3, -5.6, -5.2], "RPBE": [-12.1, -10.5, -9.3], "range": [5.8, 4.9, 4.1], "range_without_RPBE": [1.1, 1.0, 0.8]}}}, "in_rev-vdW-DF2": {"apart": {"NH3*": "N to 1 Ru", "H*": "H to 1 Ru", "NH2*": "N to 1 Ru and 1 Si"}, "along_the_path": {"before": {"eV_against_the_top_on_the_structures_mesh": -1.05, "parting_N1–H2_Å": 1.03, "bonded": "N to 1 Si"}, "top": {"eV_against_the_top_on_the_structures_mesh": 0.0, "parting_N1–H2_Å": 1.5, "bonded": "N to 1 Si; H to 1 Ru"}, "after": {"eV_against_the_top_on_the_structures_mesh": -0.78, "parting_N1–H2_Å": 2.81, "bonded": "N to 1 Si; H to 1 Ru"}}, "at_the_top": {"bonds_to_the_slab_Å": {"N1–Si(s)": [1.85], "H2–Ru(s)": [1.84]}, "own_bonds_Å": {"N1–H3": 1.03, "N1–H4": 1.02}, "bader_charge_e": -0.45, "bader_charges_e": {"N1": -1.31, "H2": 0.12, "H3": 0.37, "H4": 0.38}, "work_function_eV": {"clean": 5.14, "with_it": 4.5}, "d_band_centre_of_the_bonded_atoms_when_clean_eV": -1.33, "largest_move_of_a_slab_atom_Å": 0.53, "wavenumbers_cm-1": "1157i 137 224 327 509 638 748 865 1018 1485 3320 3448", "structure_Å": "N1 0.00 0.00 2.30; H2 1.28 0.26 1.56; H3 -0.41 0.67 2.95; H4 0.18 -0.90 2.76; Si(s) -0.55 -0.06 0.53; Ru(s) 1.99 -0.02 -0.12"}}, "notes": ["No barrier was sought between the gas and its adsorbed state."], "run_times": ["a search for a fragment's poses with the learned potential PET-MAD (68 atoms): 48 s on 16 vCPUs (AMD EPYC).", "a search for a step's saddles with the learned potential PET-MAD (68 atoms): 314 s on 16 vCPUs (AMD EPYC).", "rev-vdW-DF2 search for a saddle and its ends in our DFT code, with the learned potential PET-MAD choosing the steps, 2 runs (68 atoms): 245 to 455 s each on 16 vCPUs (AMD EPYC).", "rev-vdW-DF2 relaxation of a slab in our DFT code (64 atoms): 22 s on 16 vCPUs (AMD EPYC).", "rev-vdW-DF2 single point on a slab in our DFT code, with a search for lower electronic states, 3 runs (64 to 68 atoms): 13 to 133 s each on 16 vCPUs (AMD EPYC).", "r²SCAN+rVV10 single point on a slab in our DFT code, with a search for lower electronic states, 2 runs (64 to 68 atoms): 57 to 86 s each on 16 vCPUs (AMD EPYC).", "optB88-vdW single point on a slab in our DFT code, with a search for lower electronic states, 2 runs (64 to 68 atoms): 25 to 33 s each on 16 vCPUs (AMD EPYC).", "RPBE single point on a slab in our DFT code, with a search for lower electronic states, 2 runs (64 to 68 atoms): 15 to 27 s each on 16 vCPUs (AMD EPYC).", "searches for saddles and their ends with a learned potential, and not DFT (68 atoms): 18 s on one shared H100.", "rev-vdW-DF2 force constants of an adsorbate by finite differences in our DFT code (68 atoms): 206 s on 16 vCPUs (AMD EPYC)."]}